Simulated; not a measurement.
{"formula": "AgAuSn4", "space_group": "P2/m", "property": "electric field gradients and quadrupole couplings", "method": {"name": "r²SCAN", "program": "dft", "known_error": "These runs use's own PAW data, which differ from the ground state's."}, "notes": ["The gradients are for atoms at rest. Vzz is the tensor's principal value of largest size. A coupling is the size of eQVzz/h, for the isotope's tabulated quadrupole moment Q (Stone, IAEA, INDC(NDS)-0833, 2021). A site's number counts its element's sites in the structure's order.", "Spin–orbit coupling is left out, which can move the gradients at and beside Au and Sn. In our tests it moved some heavy elements' by next to nothing, and Bi's in Bi₂Se₃ by over half.", "The remaining notes are on the crystal's structure and ground state.", "r²SCAN puts grey tin, the reference for Sn, about 0.1 eV per atom too far below white tin, the metal (against the real difference in Mehl et al., arXiv:2010.07168). So a metal's formation energy can be about 0.1 eV too high for each Sn atom, as our fit to measured intermetallics also finds, with a wide scatter. That changes its energy above the hull only where elemental Sn is a competing phase."], "caution": "Some of these results are doubtful; see the notes after them.", "structure": {"cell": {"a": 4.777, "b": 4.69, "c": 6.818, "beta": 94.22}, "sites": [["Ag", "1a", 0, 0, 0], ["Au", "1h", 0.5, 0.5, 0.5], ["Sn", "2m", 0.482, 0, 0.7513], ["Sn", "2n", 0.0153, 0.5, 0.744]], "relaxed_in": "r²SCAN", "starting_structure": "a calculated one from the Alexandria database"}, "values": {"sites": {"Ag": {"Vzz_1e21_V_per_m2": 0.71, "asymmetry": 0.76}, "Au": {"Vzz_1e21_V_per_m2": -2.26, "asymmetry": 0.78, "Vzz_axis": "at 16° to its shortest bond (to Sn)", "isotope": "197Au", "quadrupole_coupling_size_MHz": 29.9, "highest_NQR_line_MHz": 16.4}, "Sn1": {"Vzz_1e21_V_per_m2": -3.04, "asymmetry": 0.71}, "Sn2": {"Vzz_1e21_V_per_m2": 4.28, "asymmetry": 0.16}}}, "ground_state": {"method": "r²SCAN", "program": "dft", "energy_above_hull_meV_per_atom": 96, "magnetic_order": "none"}, "notes_on_the_results": {"notes": ["At Au, a coarser mesh of k-points changes the gradient by 16%.", "By Löwdin's projections in the DFT code, Au's d orbitals hold 9.59 electrons, and dxy + dx²−y² − (dxz + dyz)/2 − dz² is +0.01, with z along the axis of Vzz. These counts move charge from anions to cations, so they compare only between sites with like neighbours, and to about 0.03 electron. A positive imbalance makes Vzz more positive, but uneven p orbitals, which aren't counted, often outweigh it.", "The gradient at Au is less sure than the known error says. Those of linear gold(I) were 11 to 38% too small, and those of square-planar gold(III) up to 1.9 mm/s off, most of all where the measured one is near zero.", "At Ag, Sn1 and Sn2, a coarser mesh of k-points may change the gradient by up to a quarter, or by 0.04 × 10²¹ V/m² where it is small.", "The remaining notes are on the crystal's structure and ground state.", "The crystal's relaxation began in space group P-1 with 6 atoms in the primitive cell, and ended within 0.03 Å of the higher symmetry of space group P2/m."]}, "run_times": {"this_property": ["r²SCAN single point with electric field gradients (6 atoms, 2,574 k-points): 72 s on 16 vCPUs (Intel Xeon).", "r²SCAN single point with electric field gradients on a coarser k-mesh as a check (6 atoms, 1,260 k-points): 84 s on 4 vCPUs (Intel Xeon).", "r²SCAN single point (6 atoms, 594 k-points): 35 s on 4 vCPUs (AMD EPYC).", "Together these used 27 vCPU-minutes."]}}